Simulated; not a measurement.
{"step": "Co(tmeda)Cl2* → CoCl2* + tmeda*", "covered_by": "Si*, 24 in the cell, or 16.1 a nm²", "abbreviations": {"tmeda": "tetramethylethylenediamine, C6H16N2"}, "face": "CoSi₂(111)", "about": "Part of a network of reactions for the thermal atomic layer deposition of CoSi2 on itself. The slab was cut from the crystal at rev-vdW-DF2's lattice (a = 5.349 Å), and is 10.7 Å thick, with its lowest 50% of atoms held and Si outermost. In rev-vdW-DF2 it had the lowest surface energy of 18 endings of 9 low-index faces that aren't polar, each in its smallest cell, at chemical potentials midway between those of the film's equilibria with its two neighbouring solids. In rev-vdW-DF2's tests of this slab with Cl, CO and an adatom, a finer k-mesh than the energies' moved an energy of adsorption by up to 0.02 eV (1.6%), a wider cell (where the site was the same) by 0.01 eV (1.2%), and more held layers by 0.09 eV (7.5%), where the percentages are of those energies' mean size.", "method": "Plane-wave PAW DFT in our DFT code. rev-vdW-DF2 made the structures and vibrations, from starts that learned potentials proposed, and r²SCAN+rVV10, optB88-vdW and RPBE are single points on those structures. optB88-vdW is close kin to rev-vdW-DF2, so their agreement shows little. RPBE has no dispersion, so it binds large fragments too weakly, to the slab and to each other. A star marks what is adsorbed. Energies are electronic, with no zero-point energy unless they say so. PET-MAD ran with D3 dispersion. The slab is Co48Si96, with its lowest 72 atoms held, in a cell of 1.49 nm² by 32.5 Å, with a dipole correction. Its k-mesh is 2×2 shifted for structures and 3×3 shifted for energies, which are extrapolated from a Gaussian smearing of 0.2 eV. Each energy had a search for lower electronic states. rev-vdW-DF2's also tested for a magnet, and the other methods have spin only where it found one. In a bond or a structure the slab's atoms are marked (s) and the layer's (l), and z is from the slab's highest atom under the layer alone. Atoms count as bonded within 1.22 times the sum of their covalent radii plus 0.1 Å, and hollows of different stacking aren't told apart. Wavenumbers are with the slab held still, so by the reduced mass the stretch of a bond to one of its atoms is too low, by up to about half where that atom is much the lighter. The layer is held still too, so the stretch of a heavy atom's bond to one of its light atoms can be several times too low. The layer serves as the surface. Its atoms stay near their places in the lowest arrangement found in which all touch the slab, and none of the slab's moves by over about 1.8 Å. Each energy is taken against that layer alone. Whatever the equation names is added to the whole layer. Whether such a layer would form, or last at a process's temperature, isn't tested here. Each reactant and product is at its lowest found, in a cell of its own with the whole layer.", "the_layer_alone_in_rev-vdW-DF2": {"copies_by_their_bonds": {"Si to 1 Si": 12, "Si to 1 Co and 3 Si": 12}, "contacts_of_bonding_length_between_copies": {"Si–Si": 36}}, "search": "The learned potential PET-MAD began 64 scans, and refined the lowest. DFT tried 4 of its lowest paths, and a lower one may exist. Moves between sites are taken to be faster than the step.", "known_errors": ["Against 15 barriers of small molecules on Ru, Rh, Ir and NiAl, derived from measurements (three are those of functionals that match molecular beams, one of them RPBE), the mean absolute error was 0.41 eV (46% of the mean size) in rev-vdW-DF2, 0.50 (55%) in r²SCAN+rVV10, 0.35 (39%) in optB88-vdW and 0.16 (18%) in RPBE. On average rev-vdW-DF2 put the 7 from the gas 0.56 eV (77%) too low, the 5 splittings on the surface 0.29 eV (31%) too low and the 3 recombinations 0.28 eV (22%) too high. In rev-vdW-DF2, 29 differences between them of over 0.2 eV (0.87 on average) were 58% off, and 86% had the right sign. So rev-vdW-DF2 missed our pass mark (0.2 eV and 25%, with differences under 50% off and 85% right in sign). RPBE met it. Trends between faces are barely tested. No measured case had a halogen, a precursor or a large ligand, or was on Mo or a silicide.", "In all 26 whole reactions that were checked against tabulated enthalpies (of metal halides, carbonyls and RuO₄), all four methods put the way from the gaseous precursor to the film too far uphill, by a mean 1.6 to 1.9 eV a molecule (47% to 57% of the mean size). Their spread doesn't show this error, and how it's shared among the steps is unknown.", "That check is of clean faces. Among spectators only two values were checked, water's binding among O on Ru and CO's barrier to burning among O on Rh (with 0.44 of a layer, against the measured 0.5), and the mean absolute error was 0.18 eV (20% of the mean size) in rev-vdW-DF2, 0.33 (37%) in r²SCAN+rVV10, 0.18 (21%) in optB88-vdW and 0.27 (30%) in RPBE. These are too few for a pass.", "A lower arrangement may exist. A fragment that is no step's reactant has seldom had such a start.", "Of 161 random states and tops on covered faces, a search twice as long from another seed found one lower by over 0.1 eV for 29 (18%), by 1.12 eV at most, and only a higher one for 25. It found one for 1 of the 2 that had none.", "In 14 random cases with no spin in the narrower cells, VASP's r²SCAN+rVV10 gave the saddles' heights over their two ends within 0.008 eV of this program's on average (1.0% of their mean size), and 0.04 eV at worst."], "outcome": "On the lowest proposed path DFT couldn't converge this step's saddle, so the barrier is only an estimate, which may be too high or too low. The top is no stationary point: DFT relaxed it with its reacting coordinates held where PET-MAD's path was highest, and with springs on any other bond within the adsorbate that was about to part. Its distances from the slab were held too, as a first relaxation slid away from that point or was otherwise unsound. ", "top_above_the_free_molecule_eV": {"clean": {"r²SCAN+rVV10": -1.41, "optB88-vdW": -1.74, "RPBE": 0.17}}, "in_rev-vdW-DF2": {"apart": {}, "at_the_top": {"bonds_to_the_slab_Å": {"Co1–Si(l)": [2.33], "Cl26–Si(l)": [2.18], "Cl27–Si(l)": [2.21]}, "own_bonds_Å": {"C2–N6": 1.47, "N6–C7": 1.47, "N6–C11": 1.47, "C11–C14": 1.51, "C14–N17": 1.48, "N17–C18": 1.47, "N17–C22": 1.47, "Co1–Cl26": 2.38, "Co1–Cl27": 2.42}, "bader_charge_e": -0.72, "bader_charges_e": {"Co1": 0.59, "C2": 0.31, "N6": -0.96, "C7": 0.29, "C11": 0.33, "C14": 0.32, "N17": -0.96, "C18": 0.31, "C22": 0.31, "Cl26": -0.71, "Cl27": -0.7}, "work_function_eV": {"the_layer_alone": 5.13, "with_it": 3.65}, "moment_of_the_cell_μB": 2.16}}, "notes": ["Co(tmeda)Cl2* has no energy on this layer, as no state was found in which both stay whole."], "run_times": ["a search for a fragment's layers with the learned potential PET-MAD (179 atoms): 16,302 s on 16 vCPUs (Intel Xeon).", "anneals by molecular dynamics, and relaxations with a learned potential, and not DFT (168 atoms): 153 s on one shared H100.", "relaxations with a learned potential, and not DFT (168 atoms): 1 s on one shared H100.", "rev-vdW-DF2 relaxation of a slab in our DFT code, 2 runs (168 atoms): 102 to 139 s each on 16 vCPUs (AMD EPYC).", "rev-vdW-DF2 single point on a slab in our DFT code, with a search for lower electronic states, 3 runs (168 atoms): 45 to 819 s each on 16 vCPUs (AMD EPYC, Intel Xeon).", "a search for a fragment's poses with the learned potential PET-MAD (195 atoms): 4,820 s on 16 vCPUs (Intel Xeon).", "a search for a step's saddles with the learned potential PET-MAD (195 atoms): 10,990 s on 16 vCPUs (AMD EPYC).", "rev-vdW-DF2 search for a saddle and its ends in our DFT code, with the learned potential PET-MAD choosing the steps (195 atoms): 10,712 s on 16 vCPUs (AMD EPYC).", "r²SCAN+rVV10 single point on a slab in our DFT code, with a search for lower electronic states (168 atoms): 731 s on 16 vCPUs (Intel Xeon).", "optB88-vdW single point on a slab in our DFT code, with a search for lower electronic states (168 atoms): 122 s on 16 vCPUs (AMD EPYC).", "RPBE single point on a slab in our DFT code, with a search for lower electronic states (168 atoms): 120 s on 16 vCPUs (AMD EPYC).", "rev-vdW-DF2 relaxation of a held top in our DFT code, with the learned potential PET-MAD choosing the steps (195 atoms): 486 s on 16 vCPUs (Intel Xeon).", "rev-vdW-DF2 single point on a slab in our DFT code, with a search for lower electronic states (195 atoms): 867 s on 32 vCPUs (Intel Xeon).", "r²SCAN+rVV10 single point on a slab in our DFT code, with a search for lower electronic states (195 atoms): 885 s on 32 vCPUs (AMD EPYC).", "optB88-vdW single point on a slab in our DFT code, with a search for lower electronic states (195 atoms): 469 s on 32 vCPUs (AMD EPYC).", "RPBE single point on a slab in our DFT code, with a search for lower electronic states (195 atoms): 319 s on 32 vCPUs (AMD EPYC).", "rev-vdW-DF2 force constants of an adsorbate by finite differences in our DFT code, 5 runs (195 atoms): 1,862 to 5,006 s each on 16 vCPUs (AMD EPYC, Intel Xeon)."]}